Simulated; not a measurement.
{"material": "amorphous SiO₂/largely crystalline HfO₂ with an oxide layer of 75% Ce and 25% Ac", "family": "dipole layers between amorphous silica and largely crystalline hafnia", "design": {"dopant": "Ac", "codopant": "Ce", "share": 75}, "added_cations_1e14_per_cm2": {"Ac": 1.81, "Ce": 5.44}, "method": "Learned potentials made this structure. NEP89 quenched the two films, and PET-MAD relaxed them, and then, with every mass set to 25 u, melted the middle of the stack at 5000 K, held it at 3200 K for 4.5 ps, cooled it to 1400 K in 9 ps and then to 100 K, and relaxed it. r²SCAN at 500 eV (PAW, Γ point, dipole correction) then relaxed it for up to 12 steps, towards 0.12 eV/Å. Atoms tagged 0 stayed where the potentials put them, and those tagged 2 moved as one body. The undoped stacks' and crystalline oxides' values were calculated beforehand in the DFT code, with the same PAW files. A threshold shift is the vacuum step of a blank, which is the same stack with a layer of HfO₂, less this stack's.", "check_against_measurements": "This method missed its check: for six elements, differences between mean shifts were 0.32 V off, where 0.25 was allowed and predicting no change gives 0.44. That supports a large change's direction, and not its size. The other quantities are unchecked. No measured shift was compared for Ac. No measured shift was compared for Ce.", "limits": "There is no silicon channel, gate metal or fixed charge, and the layer was put at the interface by hand. The potentials have no explicit long-range electrostatics. PET-MAD's energies favour large dipoles more than r²SCAN's do, so it probably exaggerates differences between layers. The slab's free faces can set its gap. The melt's height is fixed by an assumed volume for each oxide, which the added thickness mostly repeats.", "note": "This is one small glass. Its step scatters from glass to glass by 0.6 to 1.2 V, depending on the layer, so only the mean of many is a prediction. A state's shares are as the DFT code divides it among the atoms, and another division would give other shares.", "zero_of_the_shifts": "The blank only adds HfO₂ to HfO₂, which should shift nothing, yet its vacuum step lies 0.26 ± 0.05 V from that of the stack with no layer, for an unknown cause. So the zero of these shifts is unsure by about that much, and those from the blank were mostly more negative than the measured ones.", "threshold_shift_of_all_cells_V": {"mean": -0.595, "standard_error": 0.069, "cells": 121, "mean_from_the_stack_with_no_layer": -0.328}, "r2SCAN": {"vacuum_step_hafnia_less_silica_eV": -1.993, "slab_gap_eV": 1.248, "highest_filled_state_shares": {"O": 0.94, "Si": 0.04, "Hf": 0.0, "Ac": 0.01, "Ce": 0.01}, "lowest_empty_state_shares": {"O": 0.04, "Si": 0.0, "Hf": 0.0, "Ac": 0.0, "Ce": 0.95}, "threshold_shift_V": 0.367, "largest_force_left_eV_per_angstrom": 0.053, "dopants": {"Ac": {"effective_coordination_number": 5.64, "oxygen_bond_angstrom": 2.564, "share_of_its_oxygens_on_Si": 0.5, "share_of_its_oxygens_on_Hf": 0.33}, "Ce": {"effective_coordination_number": 4.8, "oxygen_bond_angstrom": 2.216, "share_of_its_oxygens_on_Si": 0.44, "share_of_its_oxygens_on_Hf": 0.36}}, "Si_O_Si_bridges": 39, "oxygens_on_one_Si": 18, "O_O_bonds": 0}, "structure_from_the_learned_potentials": {"cell_angstrom": [10.5, 10.5, 30.0], "elements": "O Si O O O O O O O O O O O Si Si Si O O Si Si O O O O Si Si O Si Si O Si O Si O O O O Si O Si Si O O O Si O O O O O Si O O O O O O O Si O Si O Si O O Si Si Si Si O O O O Hf O O O Hf O O O Hf O O Hf O O Hf Hf O O Hf O O O O Hf O O O O Hf Hf O Hf O Hf Hf O Hf O O O Hf O O Hf O O Hf O O O Hf Hf O Hf O O O O Hf Hf O O Hf O O O O O Hf O O O Ac O O Ce O Ce O O Ce O O O Ce Ce O Ac O O O O Ce O", "tags": "10011000111011110011001000001110011011000111110101101001111000011100110012112122211122112221111112212122222121121222112122112111221221122111222111111111111111111111111", "positions_angstrom": [[2.697, 7.829, 13.272], [8.002, 7.991, 6.247], [7.133, 3.147, 7.617], [8.23, 6.262, 9.577], [8.328, 5.021, 14.617], [8.863, 3.274, 5.71], [6.727, 7.056, 5.86], [1.797, 2.548, 8.696], [9.547, 6.984, 12.142], [4.299, 5.671, 13.576], [3.663, 6.425, 11.089], [3.029, 1.208, 6.782], [10.079, 9.692, 12.334], [5.403, 9.03, 16.246], [0.43, 2.775, 13.982], [3.826, 6.926, 12.626], [7.755, 9.486, 5.585], [6.931, 1.698, 5.361], [3.922, 2.633, 11.244], [6.117, 8.454, 11.352], [6.109, 5.636, 7.993], [7.339, 0.576, 7.721], [1.26, 5.626, 10.796], [2.779, 5.827, 8.598], [5.842, 5.8, 6.406], [6.678, 1.872, 8.488], [9.803, 2.257, 8.165], [6.895, 0.259, 6.162], [4.066, 10.15, 10.028], [1.664, 3.071, 15.021], [1.594, 3.662, 16.614], [10.271, 7.116, 8.378], [10.006, 3.238, 6.847], [5.95, 4.087, 14.881], [3.91, 1.272, 10.386], [5.298, 10.439, 6.164], [6.117, 4.773, 10.275], [6.76, 3.493, 10.985], [10.113, 4.796, 7.293], [2.876, 5.554, 6.998], [8.895, 7.682, 9.036], [7.087, 2.241, 9.995], [7.954, 4.064, 11.903], [5.539, 9.823, 10.725], [9.139, 8.479, 11.76], [0.204, 1.107, 10.511], [8.03, 8.326, 7.831], [3.382, 3.928, 10.44], [1.516, 6.285, 6.413], [5.414, 7.461, 15.825], [10.063, 0.813, 12.0], [4.183, 9.732, 8.33], [7.547, 8.681, 12.103], [0.881, 2.665, 6.198], [4.234, 6.1, 6.275], [9.187, 8.755, 10.154], [9.656, 2.581, 14.961], [2.957, 9.475, 10.928], [2.737, 5.434, 10.198], [3.01, 3.944, 6.805], [10.464, 6.344, 6.954], [6.355, 4.455, 5.59], [4.367, 0.51, 7.368], [0.24, 4.061, 13.06], [10.236, 3.618, 10.242], [6.605, 6.044, 9.457], [2.219, 2.569, 7.117], [7.271, 3.165, 6.005], [0.303, 2.368, 9.447], [6.089, 7.432, 10.087], [9.401, 7.14, 5.948], [5.075, 1.674, 8.27], [4.502, 9.287, 17.625], [9.174, 9.976, 24.212], [9.404, 9.518, 18.631], [0.509, 1.802, 20.964], [5.673, 8.512, 22.818], [9.143, 5.709, 20.54], [2.173, 0.735, 22.631], [2.174, 3.26, 22.82], [7.424, 0.769, 24.587], [0.459, 8.328, 19.347], [2.132, 7.026, 19.013], [0.475, 2.711, 17.355], [7.422, 7.394, 23.108], [3.922, 6.02, 24.579], [7.489, 7.075, 20.861], [10.031, 5.067, 11.542], [2.174, 9.977, 24.213], [3.925, 8.828, 24.639], [9.172, 0.73, 22.628], [5.67, 0.604, 20.536], [7.386, 1.833, 20.948], [7.401, 4.566, 20.666], [4.044, 9.84, 20.49], [0.421, 7.131, 20.999], [5.694, 5.757, 20.479], [3.924, 0.77, 24.583], [2.174, 8.51, 22.821], [3.924, 1.906, 20.959], [5.674, 5.986, 22.626], [2.132, 5.674, 20.56], [3.923, 2.145, 23.112], [9.173, 3.255, 22.823], [5.674, 4.729, 24.208], [7.42, 3.58, 24.638], [3.922, 7.396, 23.11], [7.324, 3.125, 19.151], [7.422, 8.828, 24.635], [3.761, 8.255, 19.238], [0.358, 9.804, 20.748], [0.425, 3.577, 24.638], [0.869, 5.093, 16.52], [5.674, 9.978, 24.212], [9.175, 8.507, 22.82], [0.421, 6.018, 24.588], [9.046, 0.301, 20.472], [3.88, 7.127, 20.987], [9.177, 5.979, 22.627], [2.182, 0.431, 20.497], [2.168, 5.984, 22.629], [3.924, 3.579, 24.638], [0.366, 4.586, 20.872], [0.389, 3.079, 19.424], [0.423, 7.39, 23.113], [9.134, 1.68, 19.07], [3.894, 3.21, 19.214], [9.213, 4.262, 18.994], [0.424, 8.826, 24.639], [7.423, 6.021, 24.579], [2.065, 4.214, 19.115], [2.173, 4.728, 24.211], [7.422, 2.142, 23.113], [5.64, 4.318, 18.901], [2.351, 1.677, 18.958], [0.424, 2.142, 23.112], [5.673, 3.262, 22.817], [9.474, 6.899, 18.87], [5.594, 1.77, 18.905], [7.24, 9.86, 20.124], [5.676, 0.736, 22.631], [9.174, 4.727, 24.212], [0.421, 0.767, 24.583], [7.863, 3.068, 17.17], [8.668, 1.46, 12.387], [2.818, 10.131, 13.26], [0.661, 1.37, 13.142], [7.338, 1.155, 15.045], [3.163, 0.656, 16.75], [5.243, 7.833, 12.583], [7.546, 8.047, 18.48], [3.932, 4.624, 20.71], [3.168, 3.384, 16.989], [7.59, 2.694, 13.91], [3.128, 2.401, 12.621], [1.659, 0.082, 15.722], [4.512, 9.825, 15.183], [6.554, 6.172, 14.679], [3.949, 3.563, 14.375], [2.075, 9.544, 18.877], [9.019, 0.88, 16.677], [6.94, 9.395, 16.762], [7.739, 6.44, 16.769], [4.139, 1.716, 15.074], [5.53, 7.168, 18.988], [9.157, 4.834, 16.66], [5.485, 2.929, 11.892]]}, "structure_after_r2SCAN": {"cell_angstrom": [10.5, 10.5, 30.0], "elements": "O Si O O O O O O O O O O O Si Si Si O O Si Si O O O O Si Si O Si Si O Si O Si O O O O Si O Si Si O O O Si O O O O O Si O O O O O O O Si O Si O Si O O Si Si Si Si O O O O Hf O O O Hf O O O Hf O O Hf O O Hf Hf O O Hf O O O O Hf O O O O Hf Hf O Hf O Hf Hf O Hf O O O Hf O O Hf O O Hf O O O Hf Hf O Hf O O O O Hf Hf O O Hf O O O O O Hf O O O Ac O O Ce O Ce O O Ce O O O Ce Ce O Ac O O O O Ce O", "tags": "10011000111011110011001000001110011011000111110101101001111000011100110012112122211122112221111112212122222121121222112122112111221221122111222111111111111111111111111", "positions_angstrom": [[2.691, 7.528, 13.282], [8.002, 7.991, 6.247], [7.133, 3.147, 7.617], [8.243, 6.249, 9.571], [8.213, 4.73, 14.618], [8.863, 3.274, 5.71], [6.727, 7.056, 5.86], [1.797, 2.548, 8.696], [9.55, 6.926, 12.127], [4.345, 5.391, 13.515], [3.713, 6.293, 11.07], [3.029, 1.208, 6.782], [10.109, 9.611, 12.332], [5.195, 8.574, 16.22], [0.362, 2.68, 13.926], [3.867, 6.697, 12.628], [7.755, 9.486, 5.585], [6.931, 1.698, 5.361], [3.9, 2.57, 11.169], [6.094, 8.36, 11.405], [6.109, 5.636, 7.993], [7.339, 0.576, 7.721], [1.29, 5.501, 10.802], [2.779, 5.827, 8.598], [5.842, 5.8, 6.406], [6.678, 1.872, 8.488], [9.803, 2.257, 8.165], [6.895, 0.259, 6.162], [4.034, 10.054, 10.016], [1.578, 2.906, 14.994], [1.522, 3.337, 16.633], [10.271, 7.116, 8.378], [10.006, 3.238, 6.847], [5.841, 3.68, 14.87], [3.864, 1.167, 10.387], [5.298, 10.439, 6.164], [6.164, 4.732, 10.285], [6.751, 3.434, 11.002], [10.113, 4.796, 7.293], [2.876, 5.554, 6.998], [8.895, 7.682, 9.036], [7.098, 2.208, 9.992], [7.92, 3.949, 11.977], [5.46, 9.724, 10.818], [9.117, 8.418, 11.764], [0.22, 0.987, 10.422], [8.03, 8.326, 7.831], [3.433, 3.85, 10.311], [1.516, 6.285, 6.413], [5.096, 6.994, 15.861], [10.052, 0.724, 11.895], [4.183, 9.732, 8.33], [7.534, 8.624, 12.127], [0.881, 2.665, 6.198], [4.234, 6.1, 6.275], [9.16, 8.743, 10.17], [9.591, 2.404, 14.892], [2.888, 9.33, 10.829], [2.759, 5.352, 10.165], [3.01, 3.944, 6.805], [10.464, 6.344, 6.954], [6.355, 4.455, 5.59], [4.367, 0.51, 7.368], [0.194, 4.028, 13.1], [10.229, 3.497, 10.311], [6.62, 6.011, 9.458], [2.219, 2.569, 7.117], [7.271, 3.165, 6.005], [0.311, 2.307, 9.431], [6.094, 7.386, 10.107], [9.401, 7.14, 5.948], [5.075, 1.674, 8.27], [4.394, 8.914, 17.633], [9.027, 9.421, 24.092], [9.267, 9.036, 18.496], [0.364, 1.268, 20.839], [5.526, 7.957, 22.699], [8.99, 5.209, 20.423], [2.027, 0.18, 22.512], [2.027, 2.706, 22.701], [7.277, 0.214, 24.468], [0.306, 7.815, 19.236], [1.99, 6.519, 18.906], [0.4, 2.313, 17.264], [7.276, 6.839, 22.989], [3.775, 5.465, 24.46], [7.336, 6.546, 20.758], [10.044, 4.999, 11.54], [2.027, 9.422, 24.094], [3.778, 8.273, 24.52], [9.025, 0.175, 22.509], [5.524, 0.085, 20.413], [7.254, 1.296, 20.816], [7.257, 4.036, 20.536], [3.896, 9.319, 20.405], [0.274, 6.603, 20.88], [5.559, 5.242, 20.356], [3.777, 0.215, 24.464], [2.027, 7.955, 22.702], [3.78, 1.378, 20.846], [5.528, 5.431, 22.507], [1.991, 5.164, 20.442], [3.777, 1.59, 22.993], [9.027, 2.7, 22.704], [5.527, 4.174, 24.089], [7.274, 3.025, 24.519], [3.775, 6.841, 22.991], [7.186, 2.619, 19.002], [7.276, 8.273, 24.516], [3.62, 7.748, 19.143], [0.2, 9.275, 20.64], [0.278, 3.022, 24.519], [0.775, 4.76, 16.614], [5.528, 9.424, 24.092], [9.028, 7.952, 22.701], [0.274, 5.463, 24.469], [8.908, -0.199, 20.322], [3.723, 6.599, 20.874], [9.03, 5.424, 22.508], [2.042, -0.089, 20.373], [2.021, 5.429, 22.51], [3.777, 3.024, 24.518], [0.218, 4.066, 20.775], [0.226, 2.591, 19.34], [0.276, 6.835, 22.994], [9.022, 1.195, 18.924], [3.776, 2.71, 19.121], [9.077, 3.774, 18.898], [0.277, 8.272, 24.52], [7.276, 5.466, 24.46], [1.923, 3.699, 19.018], [2.026, 4.173, 24.092], [7.276, 1.587, 22.994], [5.504, 3.828, 18.773], [2.25, 1.15, 18.824], [0.277, 1.587, 22.993], [5.527, 2.707, 22.698], [9.306, 6.411, 18.758], [5.45, 1.278, 18.798], [7.091, 9.345, 19.983], [5.529, 0.181, 22.512], [9.027, 4.172, 24.092], [0.275, 0.212, 24.464], [7.767, 2.666, 17.039], [8.626, 1.319, 12.222], [2.6, 9.841, 13.137], [0.622, 1.327, 13.032], [7.457, 0.715, 14.864], [2.962, 0.222, 16.644], [5.263, 7.642, 12.624], [7.385, 7.6, 18.347], [3.796, 4.107, 20.601], [3.098, 2.965, 16.944], [7.533, 2.374, 13.857], [3.019, 2.44, 12.509], [1.256, -0.253, 15.788], [4.301, 9.419, 15.193], [6.412, 5.815, 14.72], [3.836, 3.256, 14.346], [1.924, 9.034, 18.776], [9.178, 0.427, 16.49], [6.777, 8.864, 16.595], [7.528, 6.002, 16.768], [3.722, 1.258, 14.868], [5.382, 6.68, 18.898], [9.056, 4.41, 16.616], [5.448, 2.828, 11.851]]}, "run_times": ["melt and quench of 2 cells with the learned potential PET-MAD, 64 runs (167 atoms): 2,176 to 5,663 s each on 4 vCPUs (AMD EPYC, Intel Xeon).", "r²SCAN relaxation, 126 runs (167 atoms): 623 to 8,731 s each on 16 vCPUs (AMD EPYC, Intel Xeon).", "HSE06 single point, 4 runs (167 atoms): 1,169 to 1,828 s each on 16 vCPUs (AMD EPYC, Intel Xeon).", "r²SCAN relaxation, with no result as it passed its time limit: 21,604 s on 16 vCPUs (Intel Xeon)."]}